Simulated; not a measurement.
{"formula": "C6H16N6NiS2", "space_group": "P-1", "property": "relaxed structure and formation energy", "method": {"name": "r²SCAN+rVV10", "program": "dft", "known_error": "On molecular and organic crystals with hydrogen in our tests, none with a Hubbard U, it put 14 formation energies 0.1 eV per atom below their measured enthalpies, and made volumes 5% too small, on average. Its competing phases and elements may have used any of our builds. Put on one zero, their energies agreed within 0.13 meV per atom in nine of ten, but about one magnetic run in fifty ended in another state."}, "notes": ["The hull is built from a list of measured and predicted phases of these elements, in the same method. Most of those were relaxed by a learned potential and then loosely by DFT, which in a few left the potential's cell as it was.", "In our tests the cohesive energies of 22 transition metals missed by 0.4 eV per atom on average, and a compound carries its elements' errors in proportion.", "The formation energy leaves out zero-point energy, which matters with so much hydrogen, and in our tests those of compounds rich in N–H bonds lay 0.06 to 0.19 eV per atom below their measured enthalpies.", "The cohesive energy is relative to free atoms, and not to free molecules.", "An organic compound can lie far above the hull and still keep, since its bonds change only over high barriers.", "The groups are judged by their atoms' distances, and leave out bonds to metals.", "A label such as C1 counts that element's sites, in the structure's order.", "The formation energy is relative to ferromagnetic fcc Ni, graphite, N₂ molecules, H₂ molecules and orthorhombic S₈.", "Our list of phases has no other structure of this formula, so none was compared."], "caution": "Some of these results are doubtful; see the notes after them.", "structure": {"cell": {"a": 5.533, "b": 7.132, "c": 7.628, "alpha": 71.08, "beta": 89.24, "gamma": 82.6}, "sites": [["Ni", "1a", 0, 0, 0], ["C", "2i", 0.1056, 0.8114, 0.3749], ["C", "2i", 0.2048, 0.3293, 0.7465], ["C", "2i", 0.3498, 0.8495, 0.7661], ["N", "2i", 0.1085, 0.1424, 0.7542], ["N", "2i", 0.3008, 0.0387, 0.6749], ["N", "2i", 0.4885, 0.2666, 0.3019], ["H", "2i", 0.0489, 0.7398, 0.5162], ["H", "2i", 0.0635, 0.4333, 0.7784], ["H", "2i", 0.1742, 0.9501, 0.367], ["H", "2i", 0.2479, 0.7137, 0.3356], ["H", "2i", 0.2703, 0.3971, 0.6073], ["H", "2i", 0.3559, 0.2928, 0.847], ["H", "2i", 0.4029, 0.1965, 0.4204], ["H", "2i", 0.406, 0.3959, 0.2114], ["S", "2i", 0.2006, 0.7339, 0.9674]], "relaxed_in": "r²SCAN+rVV10", "before_relaxation": {"source": "a measured one from the Crystallography Open Database", "space_group": "P-1", "cell": {"a": 5.706, "b": 7.19, "c": 7.746, "alpha": 71.28, "beta": 88.18, "gamma": 82.44}, "sites": [["Ni", "1a", 0, 0, 0], ["C", "2i", 0.0986, 0.8084, 0.3722], ["C", "2i", 0.2042, 0.3254, 0.7511], ["C", "2i", 0.3482, 0.8536, 0.7682], ["N", "2i", 0.1065, 0.1412, 0.7565], ["N", "2i", 0.2935, 0.0384, 0.6737], ["N", "2i", 0.4871, 0.2607, 0.2981], ["H", "2i", 0.0453, 0.7485, 0.4969], ["H", "2i", 0.079, 0.418, 0.7795], ["H", "2i", 0.1668, 0.9291, 0.364], ["H", "2i", 0.2185, 0.7145, 0.3402], ["H", "2i", 0.2653, 0.3869, 0.6292], ["H", "2i", 0.3327, 0.2925, 0.8411], ["H", "2i", 0.413, 0.207, 0.398], ["H", "2i", 0.421, 0.368, 0.223], ["S", "2i", 0.2135, 0.7383, 0.9718]]}}, "values": {"formation_energy_eV_per_atom": -0.103, "energy_above_hull_meV_per_atom": 196, "cohesive_energy_eV_per_atom": 4.09, "band_gap_eV": 1.61, "gap_is_direct": false, "least_direct_gap_eV": 1.63, "density_g_per_cm3": 1.74, "volume_Å3_per_atom": 9.1, "magnetic_order": "none", "covalent_groups_of_non_metals_per_formula_unit": {"C3H8N3S": 2}, "dimensions_of_bonding": 0, "is_polar": false, "nearest_neighbours_Å": {"N–H": 1.01, "C–H": 1.09, "C–N": 1.3, "N–N": 1.45, "C–S": 1.74, "Ni–N": 1.95}, "neighbours": {"Ni": "2 N at 1.95 Å (180° apart) and 2 S at 2.16 Å [NiN₂S₂ square, angles 87 to 93°]", "C1 and C2": "3 H at 1.09 Å and 1 N at 1.48 Å", "C3": "2 N at 1.30 and 1.35 Å (119° apart) and 1 S at 1.74 Å", "N1": "1 N at 1.45 Å, 2 C at 1.48 Å and 1 Ni at 1.95 Å", "N2": "1 C at 1.30 Å and 1 N at 1.45 Å (C–N–N 114°)", "N3": "2 H at 1.01 and 1.02 Å (120° apart) and 1 C at 1.35 Å", "H1, H2, H3, H4, H5 and H6": "1 C at 1.09 Å", "H7": "1 N at 1.02 Å, facing 1 N at 2.02 Å (N–H···N 169°)", "H8": "1 N at 1.01 Å, facing 1 S at 2.65 Å (N–H···S 178°)", "S": "1 C at 1.74 Å and 1 Ni at 2.16 Å (C–S–Ni 98°)"}, "lowest_mixture_of_other_formulas": [{"formula": "NH3", "space_group": "P2_13", "share_of_atoms": 0.387, "formation_energy_eV_per_atom": -0.365, "structure_is_from": "the Materials Project"}, {"formula": "(NH4)2S", "space_group": "Fm-3m", "share_of_atoms": 0.237, "formation_energy_eV_per_atom": -0.377, "structure_is_from": "OQMD"}, {"formula": "C", "share_of_atoms": 0.167}, {"formula": "C3H6N6", "space_group": "P2_1/c", "share_of_atoms": 0.134, "formation_energy_eV_per_atom": -0.23}, {"formula": "Ni3S4", "space_group": "Fd-3m", "share_of_atoms": 0.075, "formation_energy_eV_per_atom": -0.506, "structure_is_from": "the Materials Project"}], "energy_above_that_mixture_meV_per_atom": 196}, "measured": ["Measured at 180 K: a = 5.706 Å, b = 7.190 Å, c = 7.746 Å, α = 71.28°, β = 88.18° and γ = 82.44° (Burrows et al., CrystEngComm, 2002; COD 7216584). The relaxed volume is 5.4% smaller. In the measured cell, the relaxed fractional coordinates put every atom but H within 0.10 Å of its measured place, and every H within 0.20 Å. A measured place of H is often rough, above all where it was found with X-rays, which hardly see H and put it too near the atom that it is bonded to.", "Measured: volume 9.62 Å³/atom (180 K, diffraction)."], "notes_on_the_results": {"notes": ["DFT reaches this structure both by itself and after a learned potential has taken the relaxation's first steps. No distortion of lower symmetry was looked for, except any that an order of spins or orbitals brings, so the crystal may be unstable against one.", "Its volume ends 5% smaller than in the measured structure from which it began. The calculation leaves out thermal and zero-point expansion.", "The strongest bonds, judged by their lengths, form separate NiC₆N₆H₁₆S₂ groups, and the shortest contact between those is N–H at 2.02 Å. Between atoms other than H it is N–N at 3.03 Å.", "The relaxed crystal is itself among the listed phases, and the Materials Project or the COD lists a sample in its space group.", "No moments survive from a start with parallel spins.", "The band gap is indirect, from the zone-boundary point k = (0, 0.5, 0) to the zone-boundary point k = (0.5, 0.5, 0.5). The least direct gap lies at the zone-boundary point k = (0.5, 0.5, 0.5). Here k is in the reciprocal axes of the conventional cell.", "In our tests on crystals of molecules, so narrow a gap in r²SCAN+rVV10 was typically 40 to 50% narrower than HSE06's."]}, "run_times": {"relaxation_and_ground_state": ["The learned potential PET-OMat, first guess at the structure, which DFT may not use (31 atoms): 23 s on 4 vCPUs (AMD EPYC).", "r²SCAN+rVV10 single point, 2 runs (31 atoms, 36 k-points, spin-polarised): 10 to 11 s each on 16 vCPUs (AMD EPYC).", "r²SCAN+rVV10 relaxation, 5 runs (31 atoms): from 9 s (36 k-points, 2 steps) to 24 s (36 k-points, 15 steps) on 16 vCPUs (AMD EPYC), summing to 79 s.", "r²SCAN+rVV10 single point with band energies, 2 runs (31 atoms, 36 k-points): 7 s (bands at 29 k-points) and 11 s (bands at 151 k-points) on 16 vCPUs (AMD EPYC).", "Together these used 33 vCPU-minutes."]}}